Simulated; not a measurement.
{"formula": "CuMn2(PO4)3", "space_group": "P-1", "property": "electric field gradients and quadrupole couplings", "method": {"name": "r²SCAN+U (U = 3 eV on Cu and 1.7 eV on Mn)", "program": "dft", "known_error": "In our tests on 74 crystals, none a known magnet or with a U, 83 quadrupole couplings lay typically 10% from the measured ones, but small ones can be far off, and in four salts with nearly degenerate d orbitals Fe's Mössbauer splittings were mostly 1.6 to 3 times too large."}, "notes": ["The gradients are for atoms at rest. Vzz is the tensor's principal value of largest size. A coupling is the size of eQVzz/h, for the isotope's tabulated quadrupole moment Q (Stone, IAEA, INDC(NDS)-0833, 2021). A site's number counts its element's sites in the structure's order.", "The gradients are those of the magnetic state, whose order, uneven filling of the orbitals or slight distortion can give a site a gradient or an asymmetry that the structure's symmetry forbids. Where it makes a site's atoms differ, the largest is given. An NQR line leaves out the hyperfine field of that order, which would split it.", "The remaining notes are on the crystal's structure and ground state.", "In our tests on ten oxides and oxychlorides of divalent Cu, the gap in r²SCAN with a U missed measured ones by 0.4 eV on average, and was from 1.0 too narrow to 0.4 too wide.", "r²SCAN+U can choose the wrong magnetic order, or give one to a crystal that really has none.", "Where Cu is beyond divalent, the gap and the moments can be false: r²SCAN with a U gave both to LaCuO₃, whose films are paramagnetic metals (Wang et al., arXiv:2504.07369, 2025)."], "caution": "Some of these results are doubtful; see the notes after them.", "structure": {"cell": {"a": 8.083, "b": 8.365, "c": 8.352, "alpha": 60.44, "beta": 87.54, "gamma": 61.2}, "sites": [["Cu", "1a", 0, 0, 0], ["Cu", "1f", 0.5, 0, 0.5], ["Mn", "2i", 0.0627, 0.2928, 0.3531], ["Mn", "2i", 0.4302, 0.7167, 0.139], ["P", "2i", 0.2434, 0.199, 0.0471], ["P", "2i", 0.273, 0.4698, 0.4751], ["P", "2i", 0.2591, 0.7715, 0.7619], ["O", "2i", 0.0717, 0.3968, 0.8855], ["O", "2i", 0.092, 0.6339, 0.4924], ["O", "2i", 0.0539, 0.8372, 0.689], ["O", "2i", 0.2235, 0.0008, 0.0911], ["O", "2i", 0.2363, 0.8295, 0.9189], ["O", "2i", 0.2877, 0.5984, 0.2709], ["O", "2i", 0.257, 0.1932, 0.2338], ["O", "2i", 0.2623, 0.2853, 0.486], ["O", "2i", 0.331, 0.8957, 0.6067], ["O", "2i", 0.4443, 0.1534, 0.013], ["O", "2i", 0.454, 0.3514, 0.6323], ["O", "2i", 0.3943, 0.5255, 0.862]], "relaxed_in": "r²SCAN+U (U = 3 eV on Cu and 1.7 eV on Mn)", "starting_structure": "a calculated one from the Materials Project"}, "values": {"sites": {"Cu1": {"Vzz_1e21_V_per_m2": -18.4, "asymmetry": 0.32, "Vzz_axis": "at 87° to its shortest bond (to O)", "isotope": "63Cu", "quadrupole_coupling_size_MHz": 98.0, "highest_NQR_line_MHz": 49.8}, "Cu2": {"Vzz_1e21_V_per_m2": 22.6, "asymmetry": 0.52, "Vzz_axis": "towards a neighbouring O", "isotope": "63Cu", "quadrupole_coupling_size_MHz": 120, "highest_NQR_line_MHz": 62.9}, "Mn1": {"Vzz_1e21_V_per_m2": -2.84, "asymmetry": 0.81, "isotope": "55Mn", "quadrupole_coupling_size_MHz": 22.7, "highest_NQR_line_MHz": 6.19}, "Mn2": {"Vzz_1e21_V_per_m2": -3.18, "asymmetry": 0.4, "isotope": "55Mn", "quadrupole_coupling_size_MHz": 25.4, "highest_NQR_line_MHz": 7.4}, "P1": {"Vzz_1e21_V_per_m2": -3.11, "asymmetry": 0.77}, "P2": {"Vzz_1e21_V_per_m2": -1.27, "asymmetry": 0.63}, "P3": {"Vzz_1e21_V_per_m2": -2.84, "asymmetry": 0.49}, "O1": {"Vzz_1e21_V_per_m2": 9.4, "asymmetry": 0.17, "isotope": "17O", "quadrupole_coupling_size_MHz": 5.82, "highest_NQR_line_MHz": 1.73}, "O2": {"Vzz_1e21_V_per_m2": 10.7, "asymmetry": 0.18, "isotope": "17O", "quadrupole_coupling_size_MHz": 6.62, "highest_NQR_line_MHz": 1.97}, "O3": {"Vzz_1e21_V_per_m2": 10.2, "asymmetry": 0.4, "isotope": "17O", "quadrupole_coupling_size_MHz": 6.31, "highest_NQR_line_MHz": 1.84}, "O4": {"Vzz_1e21_V_per_m2": -11.9, "asymmetry": 0.64, "isotope": "17O", "quadrupole_coupling_size_MHz": 7.38, "highest_NQR_line_MHz": 2.07}, "O5": {"Vzz_1e21_V_per_m2": -11.8, "asymmetry": 0.61, "isotope": "17O", "quadrupole_coupling_size_MHz": 7.28, "highest_NQR_line_MHz": 2.05}, "O6": {"Vzz_1e21_V_per_m2": 11.2, "asymmetry": 0.48, "isotope": "17O", "quadrupole_coupling_size_MHz": 6.93, "highest_NQR_line_MHz": 2.0}, "O7": {"Vzz_1e21_V_per_m2": 9.6, "asymmetry": 0.79, "isotope": "17O", "quadrupole_coupling_size_MHz": 5.95, "highest_NQR_line_MHz": 1.63}, "O8": {"Vzz_1e21_V_per_m2": 9.07, "asymmetry": 0.91, "isotope": "17O", "quadrupole_coupling_size_MHz": 5.61, "highest_NQR_line_MHz": 1.51}, "O9": {"Vzz_1e21_V_per_m2": 11.0, "asymmetry": 0.24, "isotope": "17O", "quadrupole_coupling_size_MHz": 6.83, "highest_NQR_line_MHz": 2.02}, "O10": {"Vzz_1e21_V_per_m2": 12.0, "asymmetry": 0.35, "isotope": "17O", "quadrupole_coupling_size_MHz": 7.46, "highest_NQR_line_MHz": 2.19}, "O11": {"Vzz_1e21_V_per_m2": 12.3, "asymmetry": 0.26, "isotope": "17O", "quadrupole_coupling_size_MHz": 7.63, "highest_NQR_line_MHz": 2.26}, "O12": {"Vzz_1e21_V_per_m2": 12.5, "asymmetry": 0.25, "isotope": "17O", "quadrupole_coupling_size_MHz": 7.76, "highest_NQR_line_MHz": 2.3}}}, "ground_state": {"method": "r²SCAN+U", "program": "dft", "energy_above_hull_meV_per_atom": 50, "magnetic_order": "antiferromagnetic", "kind_of_order_is_decided_in_this_method": false}, "notes_on_the_results": {"notes": ["By Löwdin's projections, Cu1's d orbitals hold 9.23 electrons, and dxy + dx²−y² − (dxz + dyz)/2 − dz² is −0.70, with z along the axis of Vzz; Cu2's d orbitals hold 9.18 electrons, and dxy + dx²−y² − (dxz + dyz)/2 − dz² is +0.74, with z along the axis of Vzz. These counts move charge from anions to cations, so they compare only between sites with like neighbours, and to about 0.03 electron. A positive imbalance makes Vzz more positive, but uneven p orbitals, which aren't counted, often outweigh it.", "Where the asymmetry is near 1, Vzz's sign and axis say little.", "The remaining notes are on the crystal's structure and ground state.", "The crystal's relaxation moved far from the starting structure.", "The magnetic order is undecided, since the lowest states are too close to rank with confidence.", "The electrons with a U may settle in several states, and this is the lowest that a search found in this cell."]}, "run_times": {"this_property": ["r²SCAN+U single point with electric field gradients (72 atoms, 72 k-points, spin-polarised): 16 min on 16 vCPUs (Intel Xeon).", "r²SCAN+U single point (72 atoms, 72 k-points, spin-polarised): 13 min on 16 vCPUs (Intel Xeon).", "Together these used 7.6 vCPU-hours."]}}